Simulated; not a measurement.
{"title": "First ligand exchange, on GaAs(110), with one OH on each top Ga and one H on each top As: SiH₃(NiPr₂) binds at O–H and loses NiPr₂ as HNiPr₂", "sort": "first ligand exchange", "process": "Steps of this sort occur in a precursor's half-cycle of atomic layer deposition. These molecules and this surface are one of many combinations that were calculated for comparison, and need not be a working process.", "equation": "O–H* + SiH₃(NiPr₂) → O–SiH₃* + HNiPr₂", "notation": "A star marks what is bound to the surface. NiPr₂ is diisopropylamido.", "surface": "GaAs(110), with one OH on each top Ga and one H on each top As", "molecules": ["SiH₃(NiPr₂), (diisopropylamino)silane (DIPAS)", "HNiPr₂, diisopropylamine"], "series": [{"series": "on several surfaces: SiH₃(NiPr₂) binds at X–H and loses NiPr₂ as HNiPr₂", "what_changes": "the surface", "here": "GaAs(110), with one OH on each top Ga and one H on each top As"}], "method": {"slab": "The slab was cut from the bulk crystal, with 5 atomic layers and the same ending on its back. That and the lowest 2 atomic layers are held. The best arrangements from annealing with the learned potential PET-MAD-S were at most 0.01 eV lower in DFT. The cell has r²SCAN+rVV10's own lattice constants. For this record DFT relaxed all but the 42 held atoms of the slab's 96 (Ga₃₀As₃₀H₂₄O₁₂), in a periodic cell of 11.98 by 11.30 Å at 90° (1.35 nm²) that is 30 Å high.", "dft": "Plane-wave PAW DFT in our DFT code, with a cutoff of 540 eV (around which the plane waves fade out), a 2×2 mesh of k-points shifted from Γ by 0.5 and 0.5 of a step, Gaussian smearing of 0.01 eV and a dipole correction. Each gas is one molecule in a box, at the same cutoff. Structures were converged on r²SCAN+rVV10's own forces, to 0.03 eV/Å unless a doubt says otherwise, by our optimiser, in which a learned potential only chooses the next point. Each energy is then a single point with a search for lower electronic states, magnetic ones included. The values in HSE06-D3(BJ), rev-vdW-DF2, RPBE and ωB97M-V are such single points on r²SCAN+rVV10's structures, and not those methods' own minima or saddles. RPBE has no dispersion term, so can put a state that dispersion binds, as it does a large adsorbed molecule, far too high.", "search": "Paths were searched with the potential PET-MAD (PET-MAD-S 1.6, learned from r²SCAN without spin), with D3(BJ) added. From 1 choice of reacting atoms it relaxed 224 poses with the bonds half made, tried to climb from 32 of them to saddles, and drove the bonds from 20 other starts, and found 51 paths, repeats included. A second learned potential made 166 further searches for saddles and relaxed 200 poses of the adsorbed gas. 10 of the lowest paths were then tried in DFT. The record gives one that runs downhill from the gas if there is one, and otherwise the lowest, preferring those without side reactions. Each saddle has a negative curvature in DFT, and was followed down on both sides. A lower path, or another reaction altogether, may exist. Any barrier between the gas and the path's start wasn't searched for in DFT.", "zero_point_terms": "They are harmonic, from the vibrations of 12 atoms at and around the reacting bonds, with all the others held. Each is for r²SCAN+rVV10's own states, and needn't suit a method whose value is between others. None is given for a value whose free molecule isn't wholly among those atoms.", "warnings": "The optimiser's points go through the program's interface for dynamics, which can warn of a trajectory's energy whenever the search jumps to an unrelated structure. A real change of electronic state at a given structure shows against its single point, and is then listed as a doubt."}, "known_errors": ["This sort of step missed our check against measurements. Against 4 measured apparent activation energies, of silanes with silica's OH and of water with Al–CH₃, with zero-point terms added, r²SCAN+rVV10 was off by 0.27 eV on average (31% of their mean size), and too low in 2. On the same structures the error was 0.26 eV (30%) in HSE06-D3(BJ), 0.28 eV (33%) in rev-vdW-DF2, 0.48 eV (56%) in RPBE. Of 5 differences over 0.3 eV between those cases, r²SCAN+rVV10 had the right sign in 3, and was off by 0.45 eV (55%) on average. One reference was measured in supercritical CO₂, and one is our slope through two measured rates. No barrier of a metal precursor, or on a nitride, was checked. As a rough test of energies, one molecule's ligand exchanges in r²SCAN+rVV10 released this share of a whole cycle's measured heat, which includes the film's condensation: 72% for Al₂O₃.", "In 97 random steps of this kind, searched with one potential, a second search with twice the tries found a path more than 0.1 eV lower, or one with no barrier, in 16, where barriers averaged 0.9 eV. Three slower ones hadn't ended, and neither search can find a mechanism that wasn't among its routes.", "On our structures, mostly of non-metals, VASP's single points repeated 133 of r²SCAN+rVV10's barriers to 0.008 eV on average (1% of their mean size), and 159 reaction energies to 0.012 eV (1%). A finer k-mesh moved such values by under 0.01 eV on average (under 1%), and by 0.17 eV at most.", "Energies are electronic ones, extrapolated to no smearing, with no zero-point, thermal or entropy terms and no spin–orbit coupling. They hold for this slab and coverage, and the slab's size wasn't varied for this case."], "reacting_bonds": {"site_and_mechanism": "at an OH bonded to one Ga, with that group's own hydrogen", "bonds_to_form": ["H62–N104", "Si97–O61"], "bonds_to_break": ["O61–H62"], "bonds_free_to_break_or_stay": ["Si97–N104"]}, "outcome": "One saddle was found on the path.", "values": [{"quantity": "barrier", "definition": "The energy of the saddle less that of the path's start.", "eV": {"r²SCAN+rVV10": 0.7, "HSE06-D3(BJ)": 0.71, "rev-vdW-DF2": 0.65, "RPBE": 0.87, "ωB97M-V": 0.82}, "agreement": "The slab's 4 methods with dispersion span 0.17 eV, or 24% of r²SCAN+rVV10's value.", "zero_point_term_to_add_eV": {"r²SCAN+rVV10": -0.09}}, {"quantity": "saddle's energy from the gas", "definition": "The energy of the saddle less that of the reactants apart. It's negative where the saddle lies below the gas's level.", "eV": {"r²SCAN+rVV10": 0.04, "HSE06-D3(BJ)": 0.0, "rev-vdW-DF2": 0.06, "RPBE": 1.17, "ωB97M-V": 0.12}, "agreement": "The slab's 4 methods with dispersion span 0.12 eV. RPBE, without dispersion, has the same sign as r²SCAN+rVV10."}, {"quantity": "reverse barrier", "definition": "The energy of the saddle less that of the path's end.", "eV": {"r²SCAN+rVV10": 1.34, "HSE06-D3(BJ)": 1.39, "rev-vdW-DF2": 1.22, "RPBE": 1.25, "ωB97M-V": 1.46}, "agreement": "The slab's 4 methods with dispersion span 0.24 eV, or 18% of r²SCAN+rVV10's value.", "zero_point_term_to_add_eV": {"r²SCAN+rVV10": -0.14}}, {"quantity": "largest rise", "definition": "Each method's own largest rise from one state to a later one, between the reactants and the products, among the states that it calculated. In r²SCAN+rVV10 it's from the path's start to the saddle.", "eV": {"r²SCAN+rVV10": 0.7, "HSE06-D3(BJ)": 0.71, "rev-vdW-DF2": 0.65, "RPBE": 1.17, "ωB97M-V": 0.82}, "agreement": "The slab's 4 methods with dispersion span 0.17 eV, or 24% of r²SCAN+rVV10's value.", "zero_point_term_to_add_eV": {"r²SCAN+rVV10": -0.09}}, {"quantity": "adsorption energy", "definition": "The energy of the path's start less that of the reactants apart. It's negative where the gas binds, before it reacts. Only places near the reacting sites were searched.", "eV": {"r²SCAN+rVV10": -0.67, "HSE06-D3(BJ)": -0.71, "rev-vdW-DF2": -0.59, "RPBE": 0.3, "ωB97M-V": -0.7}, "agreement": "The slab's 4 methods with dispersion agree on the sign, and span 0.12 eV, or 18% of r²SCAN+rVV10's value. RPBE, without dispersion, has the opposite sign to r²SCAN+rVV10."}, {"quantity": "reaction energy", "definition": "The energy of the products apart less that of the reactants apart. It's negative where the step releases energy. The surface after was relaxed from this path's end, and may not be in its lowest form.", "eV": {"r²SCAN+rVV10": -0.83, "HSE06-D3(BJ)": -0.87, "rev-vdW-DF2": -0.77, "RPBE": -0.7, "ωB97M-V": -0.82}, "agreement": "The slab's 4 methods with dispersion agree on the sign, and span 0.10 eV, or 12% of r²SCAN+rVV10's value. RPBE, without dispersion, has the same sign as r²SCAN+rVV10."}, {"quantity": "reaction energy before anything leaves", "definition": "The energy of the path's end less that of the reactants apart.", "eV": {"r²SCAN+rVV10": -1.3, "HSE06-D3(BJ)": -1.39, "rev-vdW-DF2": -1.16, "RPBE": -0.08, "ωB97M-V": -1.34}, "agreement": "The slab's 4 methods with dispersion agree on the sign, and span 0.23 eV, or 18% of r²SCAN+rVV10's value. RPBE, without dispersion, has the same sign as r²SCAN+rVV10."}, {"quantity": "desorption energy of what leaves", "definition": "The energy of the products apart less that of the path's end. It includes the surface's relaxation afterwards, and no barrier to it was searched for.", "eV": {"r²SCAN+rVV10": 0.47, "HSE06-D3(BJ)": 0.52, "rev-vdW-DF2": 0.39, "RPBE": -0.61, "ωB97M-V": 0.52}, "agreement": "The slab's 4 methods with dispersion agree on the sign, and span 0.13 eV, or 28% of r²SCAN+rVV10's value. RPBE, without dispersion, has the opposite sign to r²SCAN+rVV10."}], "rate_constants": {"about": "log₁₀ of rates in s⁻¹ over one saddle at one site, by harmonic transition-state theory. Each takes its method's energies, and r²SCAN+rVV10's quantum vibrations of the atoms that the zero-point terms cover, with those under 50 cm⁻¹ raised to that. The spread is that of the methods with dispersion. It isn't the whole error, since tunnelling, other paths, anharmonic motion and the other atoms' entropy are left out. None is given where a barrier is too low for the theory, or from a molecule that the method binds by under 3kT. They haven't been checked against measurements, and aren't rates of growth or etching.", "tables": [{"of": "From the path's start over the saddle. The molecule can desorb instead, so this doesn't rank gases by how readily they react.", "rates": [{"celsius": 100, "log10_per_second": {"r²SCAN+rVV10": 4.1, "HSE06-D3(BJ)": 4.0, "rev-vdW-DF2": 4.9, "RPBE": null, "ωB97M-V": 2.5}, "spread_in_decades": 2.4}, {"celsius": 200, "log10_per_second": {"r²SCAN+rVV10": 5.9, "HSE06-D3(BJ)": 5.8, "rev-vdW-DF2": 6.5, "RPBE": null, "ωB97M-V": 4.6}, "spread_in_decades": 1.9}, {"celsius": 300, "log10_per_second": {"r²SCAN+rVV10": 7.1, "HSE06-D3(BJ)": 7.0, "rev-vdW-DF2": 7.5, "RPBE": null, "ωB97M-V": 6.0}, "spread_in_decades": 1.5}, {"celsius": 400, "log10_per_second": {"r²SCAN+rVV10": 7.9, "HSE06-D3(BJ)": 7.8, "rev-vdW-DF2": 8.3, "RPBE": null, "ωB97M-V": 7.0}, "spread_in_decades": 1.3}]}, {"of": "Backwards from the path's end over the saddle. The molecule can desorb instead, so this doesn't rank gases by how readily they react.", "rates": [{"celsius": 100, "log10_per_second": {"r²SCAN+rVV10": -3.7, "HSE06-D3(BJ)": -4.5, "rev-vdW-DF2": -2.2, "RPBE": null, "ωB97M-V": -5.4}, "spread_in_decades": 3.2}, {"celsius": 200, "log10_per_second": {"r²SCAN+rVV10": -0.2, "HSE06-D3(BJ)": -0.8, "rev-vdW-DF2": 1.0, "RPBE": null, "ωB97M-V": -1.6}, "spread_in_decades": 2.6}, {"celsius": 300, "log10_per_second": {"r²SCAN+rVV10": 2.0, "HSE06-D3(BJ)": 1.6, "rev-vdW-DF2": 3.1, "RPBE": null, "ωB97M-V": 0.9}, "spread_in_decades": 2.2}, {"celsius": 400, "log10_per_second": {"r²SCAN+rVV10": 3.6, "HSE06-D3(BJ)": 3.2, "rev-vdW-DF2": 4.5, "RPBE": null, "ωB97M-V": 2.7}, "spread_in_decades": 1.8}]}]}, "notes": ["A separate search over sites and conformers found no product of this equation alone that lies more than 0.05 eV below this path's."], "states": {"about": "All of these are r²SCAN+rVV10's, unless a key names another method. An atom's number is its place in the cell, and a bonded neighbour is any atom within about 1.3 times the sum of the covalent radii, which at a saddle can be a mere contact. Energies count from the surface before the step, with any arriving gas far away. An imaginary wavenumber is from DFT's curvature along a direction that the optimiser's model gave, so its size is a lower limit. Stiff vibrations are the harmonic ones above 1300 cm⁻¹, of the atoms around the reacting bonds alone. A slab's gap and edges are those of the whole thin slab at its k-points, surface states and underside included, so they aren't the material's own. Those points omit Γ, so they can overstate even the slab's gap, and serve only to compare states. Where a molecule has no bound empty level, its LUMO is a state of its box. The dipole is the whole cell's, and is positive where its positive end is on top.", "in_order": [{"state": "the surface before the step", "is": "a minimum", "lengths_Å": {"O61–H62": 0.96}, "stiff_vibrations_per_cm": [3815], "bonded_neighbours_Å": {"O61": "H62 0.96, Ga49 1.81", "H62": "O61 0.96"}, "bader_charges_e": {"O61": -1.22, "H62": 0.57}, "gap_eV": {"r²SCAN+rVV10": 2.64, "HSE06-D3(BJ)": 3.11}, "band_edges_from_the_vacuum_eV": {"r²SCAN+rVV10": {"highest_filled": -5.56, "lowest_empty": -2.92}, "HSE06-D3(BJ)": {"highest_filled": -5.82, "lowest_empty": -2.71}}, "dipole_e_Å": 0.0}, {"state": "the arriving gas", "is": "a molecule of SiC₆H₁₇N", "lengths_Å": {"Si97–N104": 1.72}, "stiff_vibrations_per_cm": [1375, 1408, 2146, 2210, 2216, 3000, 3030], "bonded_neighbours_Å": {"Si97": "H99 1.48, H100 1.48, H98 1.49, N104 1.72", "N104": "C102 1.47, C105 1.47, Si97 1.72"}, "bader_charges_e": {"Si97": 2.9, "N104": -1.54}, "homo_lumo_gap_eV": {"r²SCAN+rVV10": 4.97, "HSE06-D3(BJ)": 5.33}}, {"state": "the path's start", "is": "a minimum", "energy_eV": -0.67, "lengths_Å": {"H62–N104": 2.0, "Si97–O61": 3.3, "O61–H62": 0.98, "Si97–N104": 1.73}, "stiff_vibrations_per_cm": [1366, 1395, 2175, 2200, 2217, 3005, 3040, 3489], "bonded_neighbours_Å": {"O61": "H62 0.98, Ga49 1.81", "H62": "O61 0.98", "Si97": "H100 1.48, H99 1.49, H98 1.49, N104 1.73", "N104": "C105 1.48, C102 1.48, Si97 1.73"}, "bader_charges_e": {"O61": -1.25, "H62": 0.58, "Si97": 2.9, "N104": -1.53, "sum over the atoms from the gas": 0.04}, "gap_eV": {"r²SCAN+rVV10": 2.64, "HSE06-D3(BJ)": 3.11}, "dipole_e_Å": 0.3}, {"state": "the saddle", "is": "a saddle", "energy_eV": 0.04, "lengths_Å": {"H62–N104": 1.21, "Si97–O61": 2.28, "O61–H62": 1.28, "Si97–N104": 1.84}, "angles_deg": {"O61–H62–N104": 141, "Si97–N104–H62": 83, "H62–O61–Si97": 65, "N104–Si97–O61": 69}, "imaginary_wavenumber_per_cm": 878, "bonded_neighbours_Å": {"O61": "Ga49 1.77, Si97 2.28", "H62": "N104 1.21", "Si97": "H100 1.48, H99 1.48, H98 1.50, N104 1.84, O61 2.28", "N104": "H62 1.21, C102 1.50, C105 1.50, Si97 1.84"}, "bader_charges_e": {"O61": -1.3, "H62": 0.55, "Si97": 2.89, "N104": -1.42}, "gap_eV": {"r²SCAN+rVV10": 2.64, "HSE06-D3(BJ)": 3.11}, "dipole_e_Å": 0.36}, {"state": "the path's end", "is": "a minimum", "energy_eV": -1.3, "lengths_Å": {"H62–N104": 1.02, "Si97–O61": 1.64, "O61–H62": 2.38, "Si97–N104": 2.58}, "bonded_neighbours_Å": {"O61": "Si97 1.64, Ga49 1.81", "H62": "N104 1.02", "Si97": "H100 1.48, H98 1.48, H99 1.53, O61 1.64", "N104": "H62 1.02, C105 1.48, C102 1.48"}, "bader_charges_e": {"O61": -1.51, "H62": 0.38, "Si97": 2.94, "N104": -1.05}, "gap_eV": {"r²SCAN+rVV10": 2.63, "HSE06-D3(BJ)": 3.11}, "dipole_e_Å": 0.03}, {"state": "the surface after the step", "is": "a minimum", "lengths_Å": {"Si97–O61": 1.62}, "stiff_vibrations_per_cm": [2129, 2193, 2216], "bonded_neighbours_Å": {"O61": "Si97 1.62, Ga49 1.82", "Si97": "H98 1.48, H100 1.49, H99 1.50, O61 1.62"}, "bader_charges_e": {"O61": -1.52, "Si97": 2.95}, "gap_eV": {"r²SCAN+rVV10": 2.64, "HSE06-D3(BJ)": 3.12}, "band_edges_from_the_vacuum_eV": {"r²SCAN+rVV10": {"highest_filled": -5.63, "lowest_empty": -2.99}, "HSE06-D3(BJ)": {"highest_filled": -5.88, "lowest_empty": -2.77}}, "dipole_e_Å": -0.06}, {"state": "the leaving gas", "is": "a molecule of C₆H₁₅N", "lengths_Å": {"H62–N104": 1.02}, "stiff_vibrations_per_cm": [1308, 1337, 1346, 1493, 2903, 3010, 3468], "bonded_neighbours_Å": {"H62": "N104 1.02", "N104": "H62 1.02, C102 1.46, C105 1.46"}, "bader_charges_e": {"H62": 0.33, "N104": -1.04}, "homo_lumo_gap_eV": {"r²SCAN+rVV10": 5.03, "HSE06-D3(BJ)": 5.45}}]}, "structures": {"about": "Positions in Å of the reacting groups and the atoms that hold them, with the vacuum along +z. The slab is periodic in its plane, so two bonded atoms may be printed a cell apart. The minima and saddles are r²SCAN+rVV10's.", "the path's start": "Ga49 4.00 11.20 16.04; O61 3.97 9.90 17.29; H62 4.07 10.20 18.21; Si97 2.16 10.45 19.99; H98 1.34 10.51 21.24; H99 1.73 9.24 19.24; H100 1.86 11.68 19.21; C101 3.85 12.30 21.73; C102 4.65 11.44 20.75; C103 5.22 12.29 19.62; N104 3.87 10.31 20.21; C105 4.42 8.95 20.46; C106 5.86 8.81 19.97; C107 4.30 8.55 21.93; H108 3.02 12.80 21.23; H109 3.45 11.69 22.55; H110 4.49 13.08 22.15; H111 5.49 11.01 21.31; H112 4.41 12.71 19.02; H113 5.86 11.68 18.97; H114 5.82 13.12 20.01; H115 3.80 8.27 19.86; H116 6.56 9.37 20.59; H117 5.97 9.17 18.95; H118 6.16 7.76 20.00; H119 3.26 8.58 22.26; H120 4.67 7.53 22.08; H121 4.88 9.21 22.57", "the saddle": "Ga49 4.00 11.18 16.13; O61 3.96 10.05 17.50; H62 4.68 9.94 18.56; Si97 2.82 10.12 19.47; H98 2.24 10.04 20.85; H99 2.06 9.04 18.79; H100 2.57 11.53 19.09; C101 4.66 11.16 21.84; C102 5.39 10.67 20.60; C103 5.87 11.83 19.74; N104 4.59 9.73 19.75; C105 4.87 8.27 19.91; C106 6.36 7.96 19.72; C107 4.36 7.69 21.22; H108 3.83 11.82 21.57; H109 4.25 10.34 22.43; H110 5.35 11.73 22.46; H111 6.27 10.10 20.92; H112 5.02 12.38 19.33; H113 6.49 11.47 18.92; H114 6.46 12.52 20.34; H115 4.32 7.80 19.09; H116 6.93 8.12 20.64; H117 6.80 8.58 18.93; H118 6.48 6.91 19.44; H119 3.29 7.88 21.36; H120 4.52 6.61 21.23; H121 4.90 8.12 22.07", "the path's end": "Ga49 4.03 11.22 16.04; O61 4.23 10.10 17.45; H62 6.13 9.81 18.85; Si97 3.34 9.94 18.81; H98 3.27 8.56 19.37; H99 1.92 10.09 18.28; H100 3.38 11.04 19.79; C101 5.41 10.67 21.97; C102 6.31 10.45 20.75; C103 6.58 11.79 20.07; N104 5.71 9.55 19.74; C105 5.96 8.10 19.89; C106 7.42 7.70 19.65; C107 5.45 7.52 21.20; H108 4.48 11.15 21.67; H109 5.16 9.74 22.48; H110 5.92 11.32 22.68; H111 7.27 10.04 21.09; H112 5.65 12.21 19.69; H113 7.28 11.67 19.24; H114 7.01 12.50 20.78; H115 5.36 7.64 19.09; H116 8.06 8.05 20.46; H117 7.79 8.13 18.72; H118 7.51 6.62 19.59; H119 4.42 7.82 21.39; H120 5.49 6.43 21.15; H121 6.07 7.84 22.04"}, "run_times": ["search for the step's paths with the learned potential PET-MAD and D3(BJ) (121 atoms): 4,209 s on 16 vCPUs (Intel Xeon).", "first guesses at the step's saddles with the learned potential PET-MAD and D3(BJ) (121 atoms): 357 s on 16 vCPUs (Intel Xeon).", "searches for saddles and their ends with a learned potential, and not DFT, 3 runs (121 atoms): 36 to 91 s each on one shared H100.", "turning groups about their bonds, with no energies: 2 s on 4 vCPUs (Intel Xeon).", "relaxations with a learned potential, and not DFT, 2 runs (99 to 121 atoms): 21 to 40 s each on one shared H100.", "checks of the proposed structures with the learned potential PET-MAD and D3(BJ), 2 runs (121 atoms): 207 to 254 s each on 8 vCPUs (AMD EPYC, Intel Xeon).", "r²SCAN+rVV10 relaxation in our DFT code, with the learned potential PET-MAD choosing the steps, 10 runs (96 to 121 atoms): 51 to 524 s each on 16 vCPUs (AMD EPYC, Intel Xeon).", "r²SCAN+rVV10 single point in our DFT code, with a search for lower electronic states, 13 runs (96 to 121 atoms): 150 to 526 s each on 16 vCPUs (AMD EPYC, AMD EPYC 9755, Intel Xeon).", "r²SCAN+rVV10 relaxation of a molecule in our DFT code, with the learned potential PET-MAD choosing the steps, 3 runs (22 to 25 atoms): 29 to 45 s each on 8 vCPUs (AMD EPYC).", "r²SCAN+rVV10 single point of a molecule in our DFT code, with a search for lower electronic states, 3 runs (22 to 25 atoms): 34 to 52 s each on 8 vCPUs (AMD EPYC, AMD EPYC 9755).", "r²SCAN+rVV10 search for saddles and their ends in our DFT code, with the learned potential PET-MAD choosing the steps (121 atoms): 8,810 s on 16 vCPUs (Intel Xeon).", "search for the lowest product with the learned potential PET-MAD and D3(BJ) (121 atoms): 524 s on 16 vCPUs (AMD EPYC).", "rev-vdW-DF2 single point of a molecule in our DFT code, with a search for lower electronic states, 2 runs (22 to 25 atoms): 25 to 30 s each on 8 vCPUs (AMD EPYC).", "RPBE single point of a molecule in our DFT code, with a search for lower electronic states, 2 runs (22 to 25 atoms): 14 to 18 s each on 8 vCPUs (AMD EPYC).", "HSE06-D3(BJ) single point of a molecule in our DFT code, with a search for lower electronic states, 2 runs (22 to 25 atoms): 13 to 15 s each on one H200.", "ωB97M-V single point of a molecule in our DFT code, with a search for lower electronic states, 2 runs (22 to 25 atoms): 15 to 18 s each on one H200.", "rev-vdW-DF2 single point in our DFT code, with a search for lower electronic states (96 atoms): 81 s on 16 vCPUs (AMD EPYC).", "RPBE single point in our DFT code, with a search for lower electronic states (96 atoms): 101 s on 16 vCPUs (AMD EPYC).", "HSE06-D3(BJ) single point in our DFT code, with a search for lower electronic states (96 atoms): 31 s on one H200.", "ωB97M-V single point in our DFT code, with a search for lower electronic states (96 atoms): 87 s on one H200.", "rev-vdW-DF2 single points on 4 structures in our DFT code, with a search for lower electronic states (121 atoms): 692 s on 16 vCPUs (Intel Xeon).", "RPBE single points on 4 structures in our DFT code, with a search for lower electronic states (121 atoms): 811 s on 16 vCPUs (Intel Xeon 6975P-C).", "HSE06-D3(BJ) single points on 4 structures in our DFT code, with a search for lower electronic states (121 atoms): 125 s on one H100.", "ωB97M-V single points on 4 structures in our DFT code, with a search for lower electronic states (121 atoms): 357 s on one H100.", "r²SCAN+rVV10 force constants by finite differences in our DFT code, 5 runs (96 to 121 atoms): 323 to 4,256 s each on 16 vCPUs (AMD EPYC, AMD EPYC 9755, Intel Xeon, Intel Xeon Platinum 8488C).", "r²SCAN+rVV10 force constants by finite differences in our DFT code, 2 runs (22 to 25 atoms): 144 to 403 s each on 8 vCPUs (AMD EPYC)."]}